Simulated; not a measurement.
{"formula": "LiTiCoSi", "space_group": "F-43m", "property": "spin–orbit splittings at the band edges", "method": {"name": "r²SCAN with spin–orbit coupling", "program": "dft", "known_error": "In our tests on 11 semiconductors with no atom heavier than tellurium, r²SCAN's split-off energies were typically 5% under the measured ones (in Carrier and Wei, arXiv:cond-mat/0403409), while its gaps are usually too narrow, and its spin splittings have had only one test against measurement (Sakano et al., arXiv:1205.3005)."}, "notes": ["The bands, and so the gap, were made self-consistent with spin–orbit coupling, with no atom moved.", "The remaining notes are on the crystal's structure and ground state.", "In an intermetallic compound, boride, carbide or silicide of a transition metal, the gap in r²SCAN can be too wide as well as too narrow."], "values": {"r²SCAN_gap_without_the_coupling_eV": 1.52, "r²SCAN_gap_with_the_coupling_eV": 1.49, "valence_top_at": "L", "conduction_bottom_at": "X", "valence_spin_splitting_meV": 0, "valence_spin_splitting_coefficient_α_eV_Å": "under 0.05", "conduction_spin_splitting_meV": 0, "conduction_spin_splitting_coefficient_α_eV_Å": "under 0.05"}, "structure": {"cell": {"a": 5.701}, "sites": [["Li", "4a", 0, 0, 0], ["Ti", "4c", 0.25, 0.25, 0.25], ["Co", "4b", 0.5, 0.5, 0.5], ["Si", "4d", 0.75, 0.75, 0.75]], "relaxed_in": "r²SCAN", "starting_structure": "a calculated one from the Open Quantum Materials Database"}, "ground_state": {"method": "r²SCAN", "program": "dft", "energy_above_hull_meV_per_atom": 0, "magnetic_order": "none"}, "notes_on_the_results": {"notes": ["Without the coupling, neither edge is a threefold level that lies clear of the other bands, so no split-off energy is given.", "Spins at the valence edge: the band's two branches lie within 1 meV of each other. Near L they have no splitting that is linear in k, or one with a coefficient under 0.05 eV Å. The fit gives about 0.048, which is too small to be resolved here.", "Spins at the conduction edge: the band's two branches lie within 1 meV of each other. Near X they have no splitting that is linear in k, or one with a coefficient under 0.05 eV Å."]}, "run_times": {"this_property": ["r²SCAN+SOC single point with band energies (4 atoms, 6×6×6 k-mesh, with a search for the band edges over many further k-points): 8 s on 4 vCPUs (AMD EPYC)."]}}